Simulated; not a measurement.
{"material": "amorphous Sb₁₆Te₇₀Se₁₄", "family": "selector and phase-change alloys", "design": {"base": "Te", "second": "Sb", "second_percent": 16, "third": "Se", "third_percent": 14, "fourth": null, "fourth_percent": 0}, "nominal_atomic_percent": {"Sb": 16.0, "Se": 14.0, "Te": 70.0}, "method": "One cell of this glass. A learned potential (a NEP) made a melt of about 100 atoms at 1400 K. The DFT code then cooled it on r²SCAN+rVV10's own forces, from 1200 to 300 K at 14 K/ps under 0.3 GPa, at Γ, with large-core PAW datasets, a cutoff of 300 eV, a smearing of 0.15 eV, steps of 10 fs and a loose convergence of the electrons. It then relaxed the atoms and the volume at 0 K, with its usual datasets. One cell's values scatter about the glass's. The load was chosen to bring six trial glasses near their measured densities when a learned potential cooled them. So fast a quench leaves more disorder than a real glass has, and the composition may really crystallise or unmix. The DFT code calculated the cells in r²SCAN+rVV10 at Γ, without spin. A cell counts as relaxed if no force is over 0.15 eV/Å. A learned potential proposes how the ions follow a strain or a field, and directions in which it slides are pinned. That can leave one cell's modulus a fifth too high. The moduli are Voigt's averages, an upper bound. Neighbours are counted within 0.4 Å of the sum of their covalent radii but not across four-membered rings, and their means are over the atoms. The mean bond length averages each kind of bond's median. The formation energy is from the elements' crystals, in the same build and at the same cutoff but on their own k-meshes, with no correction. The electrons' responses are plain r²SCAN's. ε∞ and the Born charges are by perturbation theory, on a shifted 2×2×2 mesh. The spectrum is the DFT code's, of independent electrons on a 2×2×2 mesh, with the empty bands raised by HSE06's shift. Tauc's line is fitted where α is 100,000 to 400,000 per cm. The index is at 1550 nm, from that spectrum alone. The index leaves out the defects' absorption, below the Tauc gap or under 0.25 eV in r²SCAN. From that cut up to the foot of the range of Tauc's fit, or to 0.2 eV above the cut if that is higher, ε₂ is capped by a curve of Tauc's form, (1 − cut/E)², which is scaled to meet the spectrum there, so that ε₂ falls to zero with no step. That shape is a choice. The cut, and the share of ε₂ that the cap keeps, are the whole glass's. A nearly gapless cell's index can be a fifth from the others'. The gap between a cell's HSE06 levels is left out where its gap at Γ in r²SCAN+rVV10 is under 0.25 eV, as such a cell may have a lower state with spin.", "check_against_measurements": "None of these values has been checked against measurements.", "atoms_in_the_cell": {"Sb": 16, "Se": 14, "Te": 70}, "density_g_per_cm3": 5.65, "youngs_modulus_gpa": null, "mean_coordination": 2.38, "mean_bond_length_angstrom": 2.793, "formation_energy_ev_per_atom": 0.054, "refractive_index": 4.616, "tauc_gap_ev": 0.733, "bulk_modulus_gpa": null, "shear_modulus_gpa": null, "hse06_gap_between_levels_at_gamma_ev": null, "failures": ["It gave no response to a field. Its gap in r²SCAN is under 0.25 eV, at Γ or on a 2×2×2 mesh, which is too narrow for a response to a field."], "structure_relaxed_by_dft": {"cubic_cell_side_angstrom": 15.215, "positions_angstrom": {"Sb": [[3.399, 6.289, 7.687], [1.638, 3.905, 10.196], [2.021, 1.541, 3.961], [11.593, 15.076, 9.409], [7.862, 1.799, 9.965], [13.247, 11.587, 2.519], [1.264, 5.617, 3.433], [8.424, 10.553, 1.868], [2.772, 13.612, 6.227], [13.708, 0.497, 7.544], [5.39, 1.696, 12.824], [8.697, 5.788, 9.924], [0.204, 2.74, 0.594], [2.166, 10.319, 2.868], [10.24, 6.611, 12.216], [8.202, 10.146, 10.241]], "Se": [[0.763, 12.495, 14.554], [5.314, 1.253, 10.267], [9.864, 2.102, 13.404], [4.241, 14.971, 4.504], [4.034, 4.374, 9.374], [9.978, 9.4, 7.34], [13.619, 0.961, 0.165], [0.862, 4.011, 6.893], [6.572, 10.217, 12.28], [7.277, 4.169, 11.461], [3.06, 11.057, 5.203], [8.279, 12.808, 3.395], [7.379, 3.293, 7.876], [14.891, 2.955, 3.15]], "Te": [[10.958, 3.269, 9.534], [13.471, 3.306, 8.059], [6.558, 9.45, 3.669], [11.518, 4.955, 2.439], [12.859, 0.612, 2.648], [1.361, 1.075, 9.767], [7.119, 12.253, 13.817], [6.04, 7.304, 7.391], [5.968, 12.081, 4.368], [6.379, 7.476, 10.152], [11.961, 4.335, 11.965], [6.274, 6.738, 13.92], [15.041, 6.084, 12.888], [11.83, 12.233, 9.552], [13.424, 5.082, 14.949], [4.471, 12.984, 2.026], [8.255, 7.517, 0.988], [11.278, 13.677, 1.793], [14.458, 9.939, 8.042], [14.294, 1.941, 12.075], [0.119, 6.333, 5.938], [0.251, 12.577, 8.431], [2.675, 1.256, 7.406], [8.145, 0.227, 13.227], [3.26, 7.724, 3.798], [0.669, 8.833, 10.149], [10.84, 7.063, 6.508], [3.427, 11.83, 11.108], [0.744, 12.641, 11.144], [11.599, 0.034, 5.626], [12.213, 4.271, 5.295], [12.991, 12.101, 5.521], [7.156, 0.211, 0.711], [1.55, 0.504, 13.215], [5.697, 3.079, 2.754], [9.584, 12.515, 11.185], [6.287, 10.961, 8.246], [3.665, 4.454, 5.525], [1.406, 9.96, 14.485], [14.51, 7.197, 1.967], [0.566, 13.12, 2.04], [8.278, 4.148, 13.957], [13.018, 11.65, 14.473], [14.946, 9.244, 3.927], [7.86, 15.166, 5.839], [2.714, 3.249, 12.86], [3.737, 6.175, 12.516], [2.603, 0.998, 1.3], [5.864, 1.69, 6.509], [0.441, 14.438, 4.749], [10.612, 10.172, 13.98], [3.194, 9.598, 9.325], [5.701, 13.414, 9.388], [4.731, 6.979, 1.323], [10.182, 2.448, 5.811], [5.122, 11.038, 0.221], [9.364, 1.222, 1.945], [10.803, 9.517, 3.157], [11.786, 8.368, 10.58], [10.998, 7.952, 0.512], [8.272, 14.294, 8.45], [13.049, 14.739, 11.781], [12.848, 6.95, 8.462], [8.918, 4.078, 2.011], [4.142, 14.452, 13.376], [1.998, 6.786, 14.611], [14.048, 9.179, 13.624], [3.766, 4.323, 1.125], [10.316, 11.258, 5.6], [6.228, 5.105, 4.523]]}}, "notes_on_the_results": {"why_null": "Values of hse06_gap_between_levels_at_gamma_ev that aren't known to be sound are left out. Values of youngs_modulus_gpa, bulk_modulus_gpa and shear_modulus_gpa that aren't known to be sound are left out."}, "run_times": ["melt and quench on a learned NEP in LAMMPS, and an anneal on PET-MAD-S 1.6, of which only 4 hot melts are used here, 6 runs (100 atoms): 1,018 to 1,626 s each on 4 vCPUs (AMD EPYC).", "r²SCAN+rVV10 dynamics in the DFT code, for one of a quench's four stages, 16 runs (100 atoms): 193 to 262 s each on one H100.", "r²SCAN+rVV10 relaxation, 4 runs (100 atoms): 100 to 255 s each on 8 vCPUs (AMD EPYC).", "r²SCAN optical spectrum and HSE06 levels in the DFT code, 4 runs (100 atoms): 182 to 402 s each on 16 vCPUs (AMD EPYC, Intel Xeon).", "r²SCAN+rVV10 elastic constants in the DFT code, with the ions' moves proposed by the learned potential PET-MAD-S 1.6, 4 runs (100 atoms): 241 to 438 s each on 16 vCPUs (AMD EPYC).", "r²SCAN response to a field in the DFT code, 2 runs (100 atoms): 28 to 41 s each on one H100.", "r²SCAN+rVV10 force constants in the DFT code, along moves proposed by the learned potential PET-MAD-S 1.6, 2 runs (100 atoms): 187 to 298 s each on 16 vCPUs (Intel Xeon)."]}